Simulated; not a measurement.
{"formula": "LiCa3RuO6", "space_group": "R-3c", "property": "orbital make-up of the electronic states", "method": {"name": "r²SCAN, with Löwdin's projections of the states", "program": "our DFT code", "known_error": "In our tests on 61 crystals, our DFT code and VASP agreed within 0.05 eV on a centre and 1 point on a share nine times in ten, but another choice of orbitals often changes a share by 10 to 60% of itself, and typically moves a centre by 0.1 eV, or by 0.3 for an early metal's d and 0.7 for a metal's p."}, "notes": ["Our DFT code projects the states on free atoms' orbitals, made orthogonal by Löwdin's method, and our own script averages over energy, so counts and shares are approximate.", "A shell's centre is the mean energy of the middle 80% of its filled states, over all its element's atoms, and its marks are the means around their 10% and 90% points. Its count includes its share of the bonds, so a formally empty shell has one too.", "What a shell has below the lowest energy that is counted, as in the 2s bands of N, O and F, is left out, so its count can be short.", "Energies are from the valence-band top, and states are counted down to −12 eV. A shell may have gaps between its marks, so its centre is a mean and needn't be a level. Weight in a distant band can pull a mark far out, and the centre too.", "The shares of the highest filled and the lowest empty state are means over any states that are degenerate with them. Those within 0.3 eV can differ, since a flatter band nearby can outweigh that state.", "The rest of the states lies in shells that aren't named, such as most elements' outer s, or in no orbital, as between the atoms. Most metals' empty p shells aren't projected on, so their neighbours' counts and shares take in part of that weight.", "The empty d shell of Ca is projected on for the shares, and not for the counts.", "The d shell of Ca is wide enough to take in part of the neighbours' states, so its weight in the filled states can be too high.", "The remaining notes are on the crystal's structure and ground state.", "r²SCAN can choose the wrong magnetic order, or give one to a crystal that really has none."], "caution": "The crystal's structure or ground state is in some doubt; see the notes after the results.", "structure": {"cell": {"a": 9.213, "c": 10.705}, "sites": [["Li", "6a", 0, 0, 0.25], ["Ca", "18e", 0.3567, 0, 0.25], ["Ru", "6b", 0, 0, 0], ["O", "36f", 0.0281, 0.1842, 0.3939]], "relaxed_in": "r²SCAN", "starting_structure": "a calculated one from the Materials Project"}, "values": {"filled_shells": {"Ru 4d": {"electrons_per_atom": 5.6, "centre_eV": -4.2, "lower_mark_eV": -5.6, "upper_mark_eV": -0.1}, "O 2p": {"electrons_per_atom": 5.2, "centre_eV": -2.44, "lower_mark_eV": -4.9, "upper_mark_eV": -0.8}}, "shares_within_0.3_eV_of_the_valence_band_top_percent": {"O 2p": 54, "Ru 4d": 38, "Ca 3d": 4, "the rest": 4}, "shares_within_0.3_eV_of_the_conduction_band_bottom_percent": {"Ru 4d": 60, "O 2p": 32, "Ca 3d": 4, "the rest": 3}, "shares_of_the_highest_filled_state_percent": {"O 2p": 58, "Ru 4d": 36, "Ca 3d": 2, "the rest": 3}, "shares_of_the_lowest_empty_state_percent": {"Ru 4d": 59, "O 2p": 30, "Ca 3d": 7, "the rest": 3}}, "ground_state": {"method": "r²SCAN", "program": "our DFT code", "energy_above_hull_meV_per_atom": 0, "magnetic_order": "antiferromagnetic"}, "notes_on_the_results": {"notes": ["The remaining notes are on the crystal's structure and ground state.", "Without a U, the gap in r²SCAN of a compound with moments on an open d shell can be several times too narrow.", "The ground state leaves out spin–orbit coupling, which is strong on Ru, and can change or remove the moments, and with them the order and any gap."]}, "run_times": {"this_property": ["Our DFT code, r²SCAN single point with density of states, 2 runs (22 atoms, 4×4×4 k-mesh, 9×9×9 k-mesh for the density of states, spin-polarised): 49 to 53 s each on 16 vCPUs (AMD EPYC).", "Of these, the runs added for the analysis of the shells (methods run: r²SCAN) used 14 vCPU-minutes.", "Of these, the runs added for the analysis of the band edges (methods run: r²SCAN) used 13 vCPU-minutes.", "A calculation may also rest on runs that weren't added for it."]}}